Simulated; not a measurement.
{"formula": "Ru2IrO6", "space_group": "P321", "property": "Bader charges", "method": {"name": "r²SCAN, with Bader's analysis of the density", "program": "our DFT code", "known_error": "In our tests on over 100 crystals, our DFT code's and VASP's mean charges of an element differed by 0.01 e in the median, and by about 0.3 e at most, in perchlorates, where our DFT code's match a calculation with all the electrons."}, "notes": ["A Bader charge is not an oxidation state: in a salt it's usually smaller, and in an alloy it also counts how the atoms share the space.", "Our own script averages the atoms' charges, and gives any maximum of the density on a bond between two like atoms of a non-metal or metalloid to those atoms.", "Electrons between the atoms, as in an electride, count as an atom's unless the density has a maximum there.", "The values leave out spin–orbit coupling.", "The remaining notes are on the crystal's structure and ground state.", "Without a U, r²SCAN can turn an insulating oxide or halide with moments into a metal.", "The magnetic orders were compared without spin–orbit coupling, which is strong on Ru, and can change which is lowest.", "r²SCAN can give a metal moments that are too large, or that the real one lacks, and can choose the wrong order."], "values": {"mean_charges_e": {"Ru": 1.88, "Ir": 1.81, "O": -0.93}, "mean_basin_volumes_Å3": {"Ru": 10.7, "Ir": 11.9, "O": 10.1}}, "structure": {"cell": {"a": 8.675, "c": 4.314}, "sites": [["Ru", "3e", 0.3511, 0, 0], ["Ru", "3f", 0.6851, 0, 0.5], ["Ir", "1a", 0, 0, 0], ["Ir", "2d", "1/3", "2/3", 0.4932], ["O", "6g", 0.105, 0.2252, 0.2336], ["O", "6g", 0.1104, 0.5715, 0.2478], ["O", "6g", 0.2125, 0.4404, 0.7322]], "relaxed_in": "r²SCAN", "starting_structure": "a calculated one from the Alexandria database"}, "ground_state": {"method": "r²SCAN", "program": "our DFT code", "energy_above_hull_meV_per_atom": 93, "magnetic_order": "ferrimagnetic"}, "notes_on_the_results": {"notes": ["The remaining notes are on the crystal's structure and ground state.", "Another structure of this formula, one from our own calculations in space group P4_2/mnm, lies 93 meV per atom below the crystal.", "Spin–orbit coupling takes the ground state's density of states at the Fermi level from 0.36 to 0.46 per eV per atom."]}, "run_times": {"this_property": ["Our DFT code, r²SCAN single point with Bader charges (27 atoms, 360 k-points, spin-polarised): 1.8 min on 16 vCPUs (AMD EPYC)."]}}